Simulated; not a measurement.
{"formula": "Y3Co2In3", "space_group": "Amm2", "property": "Bader charges", "method": {"name": "r²SCAN, with Bader's analysis of the density", "program": "our DFT code", "known_error": "In our tests on over 100 crystals, our DFT code's and VASP's mean charges of an element differed by 0.01 e in the median, and by about 0.3 e at most, in perchlorates, where our DFT code's match a calculation with all the electrons."}, "notes": ["Sites are numbered by element in the order of the structure's list, and are given only where an element's atoms differ by 0.05 e or more.", "A Bader charge is not an oxidation state: in a salt it's usually smaller, and in an alloy it also counts how the atoms share the space.", "Our own script averages the atoms' charges, and gives any maximum of the density on a bond between two like atoms of a non-metal or metalloid to those atoms.", "Electrons between the atoms, as in an electride, count as an atom's unless the density has a maximum there.", "The remaining notes are on the crystal's structure and ground state.", "r²SCAN puts the magnetic metals Cr, Fe and Co too low in energy beside many of their compounds, so one that has been made can seem unstable, most of all where that element is among its competing phases.", "r²SCAN can give a metal moments that are too large, or that the real one lacks, and can choose the wrong order."], "values": {"mean_charges_e": {"Y": 1.52, "Co": -1.15, "In": -0.76}, "charges_of_unlike_sites_e": {"In1": -0.67, "In2": -0.8}, "mean_basin_volumes_Å3": {"Y": 16.4, "Co": 22.0, "In": 29.0}}, "structure": {"cell": {"a": 3.708, "b": 12.938, "c": 7.515}, "sites": [["Y", "2a", 0, 0, 0], ["Y", "4d", 0, 0.213, 0.3939], ["Co", "4e", 0.5, 0.1594, 0.1067], ["In", "2b", 0.5, 0, 0.3534], ["In", "4e", 0.5, 0.1218, 0.7133]], "relaxed_in": "r²SCAN", "starting_structure": "a calculated one from the Alexandria database"}, "ground_state": {"method": "r²SCAN", "program": "our DFT code", "energy_above_hull_meV_per_atom": 110, "magnetic_order": "antiferromagnetic"}, "repeats": [{"of": "Bader's analysis", "report": ["The program critic2 divided VASP's r²SCAN density of our DFT code's structure among the atoms by Bader's method.", "Bader charges, in e, as each element's mean: Y +1.51, Co −1.14 and In −0.75.", "Where an element's atoms differ, their charges by site are: In1 −0.66 and In2 −0.80."]}], "notes_on_the_results": {"notes": ["The remaining notes are on the crystal's structure and ground state.", "The crystal's relaxation began in space group P-62m with 8 atoms in the primitive cell, and didn't keep that symmetry."]}, "run_times": {"this_property": ["Our DFT code, r²SCAN single point with Bader charges (16 atoms, 336 k-points, spin-polarised): 92 s on 16 vCPUs (AMD EPYC)."]}}